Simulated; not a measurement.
{"formula": "Cd4Al6O12Te", "space_group": "I-43m", "property": "elastic stiffness", "method": {"name": "r²SCAN, from the stresses under strains of about 1% with the atoms relaxed, at 0 K", "program": "dft", "known_error": "In our tests of r²SCAN on semiconductors and insulators without moments, the bulk modulus was typically 6% from the measured one (167 crystals), and the shear modulus 4%, mostly too high (57)."}, "notes": ["The constants are the independent ones, in Voigt's notation.", "The first three moduli are a polycrystal's, as Hill's means of Reuss's and Voigt's bounds, and they give the sound speeds and the Debye temperature. The hydrostatic bulk modulus is a single crystal's, in the limit of zero pressure. The minimum conductivity is Cahill's estimate of what vibrations alone would carry in the same solid fully disordered, at high temperature, and isn't the crystal's.", "An elastically stable crystal can still have unstable vibrations.", "The values leave out spin–orbit coupling.", "The remaining notes are on the crystal's structure and ground state.", "The gap in r²SCAN is typically 20 to 30% too narrow, by our tests.", "With spin–orbit coupling a gap in r²SCAN is usually too narrow, so it needn't be nearer the real one than the gap without."], "structure": {"cell": {"a": 8.977}, "sites": [["Cd", "8c", 0.1799, 0.1799, 0.1799], ["Al", "12d", 0.25, 0.5, 0], ["O", "24g", 0.1436, 0.1436, 0.4207], ["Te", "2a", 0, 0, 0]], "relaxed_in": "r²SCAN", "starting_structure": "a calculated one from the Materials Project"}, "values": {"bulk_modulus_GPa": 107, "shear_modulus_GPa": 33.8, "young_modulus_GPa": 91.6, "poisson_ratio": 0.36, "elastically_stable": true, "elastic_constants_GPa": {"C11": 140, "C12": 90.4, "C44": 41.4}, "density_g_per_cm3": 4.27, "hydrostatic_bulk_modulus_GPa": 107, "bulk_modulus_bounds_GPa": [107, 107], "shear_modulus_bounds_GPa": [32.7, 34.8], "universal_anisotropy_index": 0.31, "bulk_over_shear_modulus": 3.17, "young_moduli_along_x_y_z_GPa": [69.2, 69.2, 69.2], "linear_compressibilities_along_x_y_z_per_TPa": [3.12, 3.12, 3.12], "longitudinal_sound_speed_km_per_s": 5.96, "transverse_sound_speed_km_per_s": 2.81, "mean_sound_speed_km_per_s": 3.16, "debye_temperature_K": 376, "minimum_lattice_thermal_conductivity_W_per_m_K": 1.0}, "ground_state": {"method": "r²SCAN", "program": "dft", "energy_above_hull_meV_per_atom": 0, "magnetic_order": "none"}, "run_times": {"this_property": ["r²SCAN relaxation in a fixed cell for the elastic constants, 3 runs (23 atoms, 4×4×4 k-mesh): from 14 s (1 step) to 48 s (4 steps) on 4 vCPUs, summing to 1.7 min."]}}